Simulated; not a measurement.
{"formula": "V2MoO8", "space_group": "Cm", "property": "Raman spectrum", "method": {"name": "harmonic modes at Γ, from force constants by displacements in r²SCAN+rVV10, and Born charges and Raman tensors by perturbation theory in r²SCAN, with Placzek's formula for a powder's areas at 532 nm and 300 K, off resonance", "program": "The DFT code, with our own scripts for the modes, their symmetries and their areas", "known_error": "In our tests on 40 insulators, half of 110 measured Raman lines were met within 1.4%, and nine in ten within 7%; none of those crystals had an imaginary mode at Γ."}, "notes": ["Strongest means of largest area. Widths aren't calculated, and a narrow line may stand taller.", "A mode whose frequency is imaginary or zero has no Raman strength.", "Only a few kinds of bond are examined in naming a mode's motion, so it may also stretch others.", "A negative frequency is an imaginary one.", "Stability away from Γ wasn't calculated.", "The remaining notes are on the crystal's structure and ground state.", "The gap in r²SCAN+rVV10 is typically 20 to 30% too narrow, by our tests."], "caution": "Some of these results are doubtful; see the notes after them.", "structure": {"cell": {"a": 18.887, "b": 3.633, "c": 4.149, "beta": 89.89}, "sites": [["V", "2a", 0, 0, 0], ["V", "2a", 0.3788, 0, 0.7864], ["Mo", "2a", 0.1889, 0, 0.8064], ["O", "2a", 0.0019, 0, 0.3804], ["O", "2a", 0.0907, 0, 0.891], ["O", "2a", 0.1891, 0, 0.3983], ["O", "2a", 0.2881, 0, 0.8865], ["O", "2a", 0.3781, 0, 0.4059], ["O", "2a", 0.4812, 0, 0.9015], ["O", "2a", 0.6897, 0, 0.9081], ["O", "2a", 0.8983, 0, 0.8864]], "relaxed_in": "r²SCAN+rVV10", "starting_structure": "a calculated one from the Alexandria database"}, "values": {"lines_allowed_by_symmetry": 30, "strongest_line_cm-1": null, "strongest_line_percent_of_area": null, "strongest_line_efficiency_1e-9_per_cm_per_sr": null, "total_efficiency_1e-9_per_cm_per_sr": null, "lines": [{"frequency_cm-1": -117, "symmetry": "A″", "area_percent_of_strongest": null, "kinetic_energy_and_motion": "Mo 60%, O 33%"}, {"frequency_cm-1": 91, "symmetry": "A′", "area_percent_of_strongest": null, "kinetic_energy_and_motion": "O 39%, Mo 38%, V 24%"}, {"frequency_cm-1": 130, "symmetry": "A″", "area_percent_of_strongest": null, "kinetic_energy_and_motion": "O 70%, V 27%"}, {"frequency_cm-1": 141, "symmetry": "A′", "area_percent_of_strongest": null, "kinetic_energy_and_motion": "O 58%, V 37%"}, {"frequency_cm-1": 144, "symmetry": "A″", "area_percent_of_strongest": null, "kinetic_energy_and_motion": "V 75%, O 25%"}, {"frequency_cm-1": 174, "symmetry": "A′", "area_percent_of_strongest": null, "kinetic_energy_and_motion": "O 68%, Mo 18%"}, {"frequency_cm-1": 210, "symmetry": "A′", "area_percent_of_strongest": null, "kinetic_energy_and_motion": "O 84%"}, {"frequency_cm-1": 224, "symmetry": "A′", "area_percent_of_strongest": null, "kinetic_energy_and_motion": "O 89%"}, {"frequency_cm-1": 262, "symmetry": "A′", "area_percent_of_strongest": null, "kinetic_energy_and_motion": "O 84%, V 16%"}, {"frequency_cm-1": 267, "symmetry": "A″", "area_percent_of_strongest": null, "kinetic_energy_and_motion": "O 88%"}, {"frequency_cm-1": 278, "symmetry": "A″", "area_percent_of_strongest": null, "kinetic_energy_and_motion": "O 86%"}, {"frequency_cm-1": 281, "symmetry": "A″", "area_percent_of_strongest": null, "kinetic_energy_and_motion": "O 74%, V 24%"}, {"frequency_cm-1": 304, "symmetry": "A″", "area_percent_of_strongest": null, "kinetic_energy_and_motion": "O 94%"}, {"frequency_cm-1": 311, "symmetry": "A′", "area_percent_of_strongest": null, "kinetic_energy_and_motion": "O 79%, Mo 20%"}, {"frequency_cm-1": 319, "symmetry": "A′", "area_percent_of_strongest": null, "kinetic_energy_and_motion": "O 91%"}, {"frequency_cm-1": 327, "symmetry": "A′", "area_percent_of_strongest": null, "kinetic_energy_and_motion": "O 88%"}, {"frequency_cm-1": 361, "symmetry": "A′", "area_percent_of_strongest": null, "kinetic_energy_and_motion": "O 79%, V 16%"}, {"frequency_cm-1": 381, "symmetry": "A′", "area_percent_of_strongest": null, "kinetic_energy_and_motion": "O 82%"}, {"frequency_cm-1": 427, "symmetry": "A′", "area_percent_of_strongest": null, "kinetic_energy_and_motion": "O 57%, V 41%"}, {"frequency_cm-1": 436, "symmetry": "A″", "area_percent_of_strongest": null, "kinetic_energy_and_motion": "O 92%"}, {"frequency_cm-1": 436, "symmetry": "A′", "area_percent_of_strongest": null, "kinetic_energy_and_motion": "O 53%, V 43%"}, {"frequency_cm-1": 519, "symmetry": "A′", "area_percent_of_strongest": null, "kinetic_energy_and_motion": "O 94%"}, {"frequency_cm-1": 541, "symmetry": "A′", "area_percent_of_strongest": null, "kinetic_energy_and_motion": "O 50%, V 35%"}, {"frequency_cm-1": 571, "symmetry": "A″", "area_percent_of_strongest": null, "kinetic_energy_and_motion": "O 99%"}, {"frequency_cm-1": 663, "symmetry": "A″", "area_percent_of_strongest": null, "kinetic_energy_and_motion": "O 99%"}, {"frequency_cm-1": 733, "symmetry": "A′", "area_percent_of_strongest": null, "kinetic_energy_and_motion": "O 94%"}, {"frequency_cm-1": 922, "symmetry": "A′", "area_percent_of_strongest": null, "kinetic_energy_and_motion": "O 87%"}, {"frequency_cm-1": 971, "symmetry": "A′", "area_percent_of_strongest": null, "kinetic_energy_and_motion": "O 90%; stretches V–O"}, {"frequency_cm-1": 1004, "symmetry": "A′", "area_percent_of_strongest": null, "kinetic_energy_and_motion": "O 78%, V 22%; stretches V–O"}, {"frequency_cm-1": 1021, "symmetry": "A′", "area_percent_of_strongest": null, "kinetic_energy_and_motion": "O 78%, V 22%; stretches V–O"}], "optical_modes_by_where_symmetry_allows_them": {"Raman and infrared": "20A′ + 10A″"}, "mean_electronic_permittivity": 5.73}, "ground_state": {"method": "r²SCAN+rVV10", "program": "dft", "energy_above_hull_meV_per_atom": 31, "magnetic_order": "none"}, "notes_on_the_results": {"notes": ["By the unsettled areas, the line of largest area above 50 cm⁻¹, at 144 cm⁻¹ and of symmetry A″, has an efficiency of 2840 × 10⁻⁹ per cm and steradian, and 28% of the area of all the transverse lines above 50 cm⁻¹. Together, they have 10003 × 10⁻⁹ per cm and steradian.", "No strongest line or area counts as a value, since the structure is unstable as calculated.", "In the vibration at 144 cm⁻¹, with the largest move of an atom taken as 0.1 Å, the first-order changes of length include −0.02 to +0.02 Å for Mo–O (1.69 to 1.90 Å long, and changing most at 1.86).", "For the three strongest lines by the unsettled areas, the sites with at least 15% of the kinetic energy are: V2 (46%) and V1 (29%) in the A″ line at 144 cm⁻¹; O8 (50%) and O6 (47%) in the A″ line at 663 cm⁻¹; O1 (39%) and O5 (36%) in the A′ line at 1021 cm⁻¹. An element's sites are numbered in the structure's order.", "With a least direct gap of only 1.67 eV in r²SCAN+rVV10, the Raman strengths are rough, and in our test a gap of 1.2 eV gave ZnO the wrong strongest line. They grow fast as a gap narrows, so any error in the gap shows in them, and a laser of 2.33 eV that is near the real gap, or above it, gives other strengths, by resonance.", "An imaginary frequency means that in r²SCAN+rVV10 the crystal would distort along that vibration. Moving the atoms along the vibration at 117i cm⁻¹ would lower the space group to P1.", "Polar modes are given at their transverse frequencies, with only the Raman area that is scattered within about 15 cm⁻¹ of those. Their longitudinal and oblique waves scatter at other frequencies, up to 1083 cm⁻¹, and are left out of the lines, the total and the shares."]}, "run_times": {"this_property": ["r²SCAN+rVV10 finite-difference Γ-point phonons with their ground state (11 atoms, 100 k-points): 75 s on 16 vCPUs (AMD EPYC).", "r²SCAN DFPT permittivity and Born charges with their ground state (11 atoms, 100 k-points, further k-points of its own for the field's response): 14 s on 16 vCPUs (AMD EPYC).", "r²SCAN DFPT Raman tensors and χ⁽²⁾ with their ground state (11 atoms, 64 k-points, further k-points of its own for the field's response): 99 s on 16 vCPUs (AMD EPYC).", "Together these used 50 vCPU-minutes."]}}